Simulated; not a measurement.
{"formula": "BaAg2SiTe2Se2", "space_group": "C2", "property": "second-order optical susceptibility", "method": {"name": "r²SCAN perturbation theory to third order, for the electrons at low frequency with the ions held, on the structure from r²SCAN+rVV10", "program": "The DFT code, with our own scripts for the figures over directions", "known_error": "The error of these figures isn't known, since our tests against measurement counted no such run."}, "notes": ["The response has local fields but no excitons, and keeps r²SCAN's own gap, which is about 0.5 eV on its k-mesh, though a mesh can miss the band edges.", "The values leave out spin–orbit coupling.", "The remaining notes are on the crystal's structure and ground state.", "r²SCAN+rVV10 puts Cu's and Ag's filled d levels too high, so such a compound's gap is typically 0.6 to 1.1 eV too narrow, and can close."], "caution": "Some of these results are doubtful; see the notes after them.", "structure": {"cell": {"a": 10.027, "b": 8.425, "c": 7.299, "beta": 132.49}, "sites": [["Ag", "2a", 0, 0, 0], ["Ag", "2a", 0, 0.3561, 0], ["Ba", "2b", 0, 0.6536, 0.5], ["Si", "2b", 0, 0.1374, 0.5], ["Te", "4c", 0.2028, 0.3061, 0.8869], ["Se", "4c", 0.1829, -0.0114, 0.4885]], "relaxed_in": "r²SCAN+rVV10", "starting_structure": "a calculated one from the Open Quantum Materials Database"}, "values": {"powder_d_pm_per_V": null, "largest_d_with_pump_and_harmonic_polarised_alike_pm_per_V": null}, "ground_state": {"method": "r²SCAN+rVV10", "program": "dft", "energy_above_hull_meV_per_atom": 39, "magnetic_order": "none"}, "notes_on_the_results": {"notes": ["This run failed a check, so its figures are only in these notes, as calculated, and aren't given as values. In r²SCAN+rVV10 the least direct gap is only 0.49 eV, under our limit of 0.7 eV, below which a response of third order depends strongly on the gap, and may not be converged.", "d = χ⁽²⁾/2 in pm/V, with x along a, y along b and z normal to both: d₂₂ = −21.5, d₁₆ = −21.0, d₁₄ = +13.2, d₂₃ = +0.01, and symmetry gives the rest.", "Kurtz and Perry's root mean square over orientations, as for a powder, is 21.2 pm/V. With the pump and its harmonic polarised alike, d reaches 36.8 pm/V, at θ = 71° from z and φ = 135° from x.", "The electrons' refractive index at low frequency is 2.631 for light polarised along b; 2.729 at θ = 58° from z and φ = 0° from x; 2.900 at θ = 32° from z and φ = 180° from x (x lies along a, and z is normal to a and b). Miller's ratio, the powder's d over the cube of the mean susceptibility of 6.59, is 0.074 pm/V. The run bounds its own numerical error at 0.04 pm/V in an entry of d."]}, "run_times": {"this_property": ["r²SCAN DFPT Raman tensors and χ⁽²⁾ with their ground state (8 atoms, 4×4×4 k-mesh, 294-point k-mesh for the density and further k-points of its own for the field's response): 23 min on 16 vCPUs (Intel Xeon)."]}}